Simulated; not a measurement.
{"formula": "Sr2Ag4Sn3Ge", "space_group": "P-4m2", "property": "Mössbauer parameters", "of": {"nucleus": "119Sn"}, "method": {"name": "r²SCAN", "program": "dft", "known_error": "In our tests its isomer shifts missed 27 measured ones by 0.12 mm/s on average, and its splittings were typically a quarter off, and too large for tin(II)."}, "notes": ["The parameters are for atoms at rest. Velocities are for the γ ray of 23.87 keV. The splitting has the sign of eQVzz, for the excited level's tabulated quadrupole moment Q of −132 mb (Stone, IAEA, INDC(NDS)-0833, 2021). A site's number counts its element's sites in the structure's order.", "The isomer shift is against CaSnO₃ or SnO₂, from the density at the nucleus by a straight line that is fitted to the measured shifts of 27 sites. How well it ranks similar crystals hasn't been tested.", "Spin–orbit coupling is left out, which can move the gradients at and beside Sn. In our tests it moved some heavy elements' by next to nothing, and Bi's in Bi₂Se₃ by over half."], "values": {"sites": {"Sn1": {"isomer_shift_mm_per_s": 2.19, "quadrupole_splitting_mm_per_s": 1.16, "Vzz_1e21_V_per_m2": -14.0, "asymmetry": 0, "Vzz_axis": "along c"}, "Sn2": {"isomer_shift_mm_per_s": 1.92, "quadrupole_splitting_mm_per_s": -0.18, "Vzz_1e21_V_per_m2": 2.12, "asymmetry": 0.21, "Vzz_axis": "along c (towards a neighbouring Ag)"}}, "mean_isomer_shift_mm_per_s": 2.01}, "structure": {"cell": {"a": 4.632, "c": 11.511}, "sites": [["Sr", "2g", 0, 0.5, 0.251], ["Ag", "1a", 0, 0, 0], ["Ag", "1b", 0.5, 0.5, 0], ["Ag", "2g", 0, 0.5, 0.6309], ["Sn", "1c", 0.5, 0.5, 0.5], ["Sn", "2g", 0, 0.5, 0.8663], ["Ge", "1d", 0, 0, 0.5]], "relaxed_in": "r²SCAN", "starting_structure": "a calculated one from the Alexandria database"}, "ground_state": {"method": "r²SCAN", "program": "dft", "energy_above_hull_meV_per_atom": 55, "magnetic_order": "none"}, "notes_on_the_results": {"notes": ["At Sn2, a coarser mesh of k-points changes the quadrupole splitting by 0.04 mm/s.", "By Löwdin's projections, Sn1's valence shell holds 1.52 s and 2.85 p electrons, of which the p orbital along the axis of Vzz holds 1.12 electrons, and the two across it 0.86 each on average; Sn2's valence shell holds 1.47 s and 3.23 p electrons, of which the p orbital along the axis of Vzz holds 1.04 electrons, and the two across it 1.09 each on average. These counts move charge from anions to cations, so they compare only between sites with like neighbours, and to about 0.03 electron. In our tests such counts followed large changes of a gradient, but not always those of about 10%. In a few test crystals an s electron was worth about +3.6 mm/s of shift, and a p electron −0.4."]}, "run_times": {"this_property": ["r²SCAN single point with electric field gradients, 2 runs (10 atoms): 16 s (768 k-points) and 17 s (1,620 k-points) on 16 vCPUs (AMD EPYC).", "r²SCAN single point (10 atoms, 384 k-points): 45 s on 4 vCPUs (AMD EPYC).", "Together these used 12 vCPU-minutes."]}}